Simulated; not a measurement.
{"title": "A matched pair for the selective deposition of Ru: Ru(tmm)(CO)₃, with no inhibitor, on Ru(0001) and on nitrided HfO₂", "precursor": "Ru(tmm)(CO)₃ [tricarbonyl(trimethylenemethane)ruthenium]", "co-reactant": "H₂ [hydrogen]", "series": ["Selective deposition: each precursor, with no inhibitor, on two surfaces. The first is bare Ru(0001), and the second is aminated monoclinic HfO₂(001), with 3.8 bridging NH₂ and 3.8 bridging OH per nm²", "Selective deposition: Ru(tmm)(CO)₃ [tricarbonyl(trimethylenemethane)ruthenium], with no inhibitor, on two surfaces. The first is bare Ru(0001), and the second is each member in turn"], "method": "Plane-wave PAW DFT, on periodic slabs. Learned potentials quenched any glass and proposed the poses and paths, and r²SCAN+rVV10 refined the lowest, so it gives the structures, bond lengths and charges. The other functionals' energies are single points on those structures, with hybrids only where the slab has a gap. A lower pose or path may exist, and only a few sorts of first reaction were searched.", "known_errors": "Such calculations failed our test of whether they predict a measured selectivity. A kinetic rule, which we fixed beforehand, turned their energies into a call of growth on one surface, on the other, or with no selectivity. It was right for 22 of 50 published cases (44%), where always saying “no selectivity” is right for 25. Of the 25 selective cases it got 6 and had 3 backwards, and it called 9 of the other 25 selective. Where all the functionals agreed it was right for 19 of 38. On 24 further cases it got 11, as does that same guess. This tests the slabs, the energies and that rule together, and says nothing of any one energy's accuracy. The simpler comparisons of rates that are given here weren't tested themselves, and neither they nor the methods' agreement should be read as a forecast of whether or where a film grows. Each surface is one small, ideal patch, which is taken to stay as it is. A rate is that of the most reactive site that was found, however scarce, so a face with few such sites can seem as reactive as one with many. Steps, grain boundaries, dirt, later reactions, the precursor's decomposition in the gas and the growth of nuclei are left out, so a ratio of first steps' rates isn't a film's selectivity. This method's transition states missed our check against measurements: r²SCAN+rVV10 put 18 of 19, mostly of small molecules on silicon and metals, lower against the gas than experiments do, and was off by 0.38 eV on average (76% of their mean size, or 3.7 decades in a rate at 250 °C), and rev-vdW-DF2 by 0.30 eV (59%). A second check judged r²SCAN+rVV10's mean errors by pass marks that we fixed beforehand. Its measurements are mostly of small molecules, and its desorptions mostly of weakly bound ones, near 200 K. The 55 free-energy barriers to desorption from metals were 22% off, mostly too high, which passes, but is no better than guessing one value for all (rev-vdW-DF2 was 30% off, mostly too low, and misses). Without Au and Ag r²SCAN+rVV10's error is 32%, which would miss. The 31 on bare oxides and graphite were 18% off, which passes (rev-vdW-DF2 was 29% off, and misses). The 20 prefactors of desorption were 1.5 decades off, mostly too high, which only just passes, but is no better than guessing one value for all. The 16 free-energy barriers to a first reaction on metals were 26% off, mostly too low, which misses (rev-vdW-DF2 was 26% off, mostly too low, and misses). The 14 free-energy barriers to a layer's decomposition on metals were 51% off, mostly too high, which misses, and is no better than guessing one value for all (rev-vdW-DF2 was 50% off, and misses). The worst was four times too high, in a perfect layer that left its fragments no free site, and 3 more layers gave no value. The 10 chances that a precursor reacts at a collision were 4.2 decades off, too high in 8, which misses, and is no better than guessing one value for all (rev-vdW-DF2 was 4.0 decades off, too high in 8, and misses). About half of those references are our estimates from the dose that saturates a face, whereas the calculation is for its best site. The 12 chances that H₂ or CH₄ reacts at a collision with a metal were 1.6 decades off, too high in 12, which passes (rev-vdW-DF2 was 1.0 decades off, too high in 10, and passes). The 43 full layers' densities were 27% off, which misses. On metals the outcome was right for 42 of 43 molecules that react on heating, and 18 of 27 that leave whole, which misses. Another 5 of its slowest cases hadn't ended. No rate was checked for a precursor of Mo, Ru or Hf, on a native oxide, or for any precursor on a layer. The nitrided HfO₂ slab isn't in its lowest form. The values here count from the slab as it was prepared, unless they say otherwise. We didn't test whether a state has taken a lower form.", "definitions": "Energies are electronic ones, in eV, with no zero-point term. A binding energy, a top and a reaction energy count from the surface and the molecule apart, and are negative where they lie lower. A reaction's top is its highest saddle, or what stands in for one, and its products may lie higher still. Its barrier is that top above the whole molecule's bound state, as it's given. No barrier was searched between that state and the gas or a path's start, so the desorption barrier is taken as the binding's size. A reaction's values are those of the site where its path was followed, and its product may lie lower at another. A table of the fastest reaction's rates takes each method's own fastest at each temperature. A star marks what is bound to the surface, and ·H a molecule or ligand that has taken up a hydrogen.", "rates": {"about": "Rates are by transition-state theory, from each named method's energies on r²SCAN+rVV10's structures, with a value for each temperature. The spread is the range of the methods' logarithms. rev-vdW-DF2 and optB88-vdW are close kin, so their agreement shows little. Gases are ideal, with their translation, rigid rotation, symmetry number and spin. Calculated vibrations are r²SCAN+rVV10's harmonic ones, of the whole molecule and of the surface's light atoms that it engages. A small imaginary one counts as real, and any under 50 cm⁻¹ is raised to that. Estimated vibrations come from a rule of ours, which turns a gas's rigid motions into soft vibrations and is fitted to calculated ones, so their prefactors are only typical ones. On 919 calculated states, most of them outside that fit, it misses the free energy's thermal part by 12% on average (about 13-fold in a rate at 280 °C), and by far more with bulky ligands, so it's shifted to match a like calculated state where there is one. Every site is taken to cover 0.2 nm², to match the calculated one, to ignore its neighbours and to trap each molecule that strikes it while it's empty. Desorption follows from that by detailed balance. “At once” marks a constant over kT/h, about 10¹³ s⁻¹, where this theory fails and no spread is given. A reaction's rate is how fast an unreacted site is converted for good, if that were its only reaction. A product can fall back until its by-product leaves, or until a further step uses it up, which is assumed to take a second. Only the time that a site spends unreacted is counted, so a rate can exceed that step's. An H atom that splits off an arriving molecule on a metal is assumed not to return. The rate includes the wait for a molecule, so it can't exceed the collisions, and methods that all reach that limit may still differ on the barrier. Tunnelling, other conformers and a weakly bound molecule's free gliding are left out, so the spread isn't the whole error. These are single steps on an ideal face, and not rates of growth.", "celsius": [150, 250, 350], "pressures_Pa": {"precursor": 10, "co-reactant": 100}}, "surfaces": {"Ru(0001)": {"is": "bare Ru(0001)", "work_function_eV": {"r²SCAN+rVV10": 5.15}}, "nitrided HfO₂": {"is": "aminated monoclinic HfO₂(001), with 3.8 bridging NH₂ and 3.8 bridging OH per nm²", "slab's_band_edges_from_the_vacuum_eV": {"r²SCAN+rVV10": {"highest_filled": -6.02, "lowest_empty": -1.75}, "HSE06-D3(BJ)": {"highest_filled": -6.7, "lowest_empty": -1.33}}}}, "precursor_on_the_clean_surfaces": {"Ru(0001)": {"cell": "1.01 nm², 64 atoms before the gas, 3×3 k-points and 540 eV", "doubts": ["Some of these results are doubtful; see the notes after them."], "whole_molecule": {"held_by": "10 bonds between its C and the face's Ru, 3 bonds between its Ru and the face's Ru and 1 bond between its O and the face's Ru", "shortest_distances_Å": {"its C to the face's Ru": 2.0, "its Ru to the face's Ru": 2.66, "its O to the face's Ru": 2.19}, "its_most_stretched_bond": "Ru–C, by 61%", "bader_charge_of_the_bound_molecule_e": -1.39, "binding_energy_eV": {"r²SCAN+rVV10": -4.17, "rev-vdW-DF2": -3.54, "optB88-vdW": -3.2, "spread": "0.97 eV (23%)"}, "vibrations": "calculated", "desorption": {"log10_prefactor_per_second_at_250_C": 18.9, "log10_rate_constant_per_second": {"r²SCAN+rVV10": [-32.3, -22.5, -15.8], "rev-vdW-DF2": [-24.7, -16.3, -10.7], "optB88-vdW": [-20.7, -13.1, -8.0], "spread": [11.6, 9.4, 7.8]}}}, "fastest_reaction_by_r²SCAN+rVV10_at_250_C": {"equation": "Ru(tmm)(CO)₃ → C₇H₅O₃Ru* + H*, by C–H scission", "doubts": ["Its top is the highest structure on the lowest way through all that DFT's search calculated, and may be no true saddle.", "Some of these results are doubtful; see the notes after them."], "sort": "scission of one of its C–H bonds", "lengths_at_its_top_Å": {"C–H, parting": 1.57}, "bader_charge_of_the_gas's_atoms_at_its_end_e": -1.74, "barrier_eV": {"r²SCAN+rVV10": 0.26, "rev-vdW-DF2": 0.26, "optB88-vdW": 0.31, "spread": "0.05 eV (19%)"}, "reaction_energy_eV": {"r²SCAN+rVV10": -4.55, "rev-vdW-DF2": -3.88, "optB88-vdW": -3.49, "spread": "1.06 eV (23%)"}, "vibrations": "calculated", "log10_prefactor_per_second_at_250_C": 13.1, "notes_on_the_results": {"doubts": ["An approximate top stands in for its transition state, so its rate is rough."]}}, "log10_rate_of_the_fastest_reaction_per_site_per_second": {"r²SCAN+rVV10": [4.2, 4.2, 4.1], "rev-vdW-DF2": [4.2, 4.2, 4.1], "optB88-vdW": [4.2, 4.2, 4.1], "spread": [0.0, 0.0, 0.0]}, "other_reactions": [{"equation": "Ru(tmm)(CO)₃ → Ru(tmm)(CO)₂* + CO*", "doubts": ["Some of these results are doubtful; see the notes after them."], "r²SCAN+rVV10": {"reaction_energy_eV": -4.26}, "notes_on_the_results": {"doubts": ["At 250 °C its product mostly falls back.", "Its top has no imaginary vibration among the atoms that were moved, so it's very flat, or needs more of the face to move.", "Its reaction energy is that of a lower form of the product, to which no way was calculated."]}}], "notes_on_the_results": {"doubts": ["The bound molecule has a bond far longer than in the gas (Ru–C, by 61%), so it's only loosely called whole. Its binding, and the barriers that count from it, are those of a molecule that has already opened or partly come apart."]}}, "nitrided HfO₂": {"cell": "1.06 nm², 128 atoms before the gas, 1×1 k-points and 540 eV", "doubts": ["Some of these results are doubtful; see the notes after them."], "whole_molecule": {"held_by": "no bond or hydrogen bond, going by distances", "shortest_distances_Å": {"its O to the face's Hf": 2.98}, "bader_charge_of_the_bound_molecule_e": -0.02, "binding_energy_eV": {"r²SCAN+rVV10": -0.68, "rev-vdW-DF2": -0.47, "optB88-vdW": -0.7, "HSE06-D3(BJ)": -0.74, "ωB97M-V": -0.74, "spread": "0.27 eV (40%)"}, "vibrations": "calculated", "desorption": {"log10_prefactor_per_second_at_250_C": 17.3, "log10_rate_constant_per_second": {"r²SCAN+rVV10": [10.5, 11.8, 12.7], "rev-vdW-DF2": ["at once", "at once", "at once"], "optB88-vdW": [10.3, 11.6, 12.5], "HSE06-D3(BJ)": [9.8, 11.2, 12.2], "ωB97M-V": [9.8, 11.2, 12.2]}}}, "fastest_reaction_by_r²SCAN+rVV10_at_250_C": {"equation": "Ru(tmm)(CO)₃ → Ru(tmm)(CO)₂* + CO", "sort": "loss of its CO to the gas", "lengths_at_its_top_Å": {"Ru–C, parting": 2.89, "Ru–O, forming": 3.01}, "barrier_eV": {"r²SCAN+rVV10": 1.66, "rev-vdW-DF2": 1.68, "optB88-vdW": 1.58, "HSE06-D3(BJ)": 1.66, "ωB97M-V": 1.5, "spread": "0.18 eV (11%)"}, "reaction_energy_with_the_by_product_in_the_gas_eV": {"r²SCAN+rVV10": 0.85, "rev-vdW-DF2": 1.04, "optB88-vdW": 0.79, "HSE06-D3(BJ)": 0.68, "ωB97M-V": 0.52, "spread": "0.52 eV (61%)"}, "the_same_with_the_product_settled_to_a_lower_form_which_the_rates_do_not_use_eV": {"r²SCAN+rVV10": 0.73, "rev-vdW-DF2": 0.92, "optB88-vdW": 0.68, "HSE06-D3(BJ)": 0.56, "ωB97M-V": 0.47, "spread": "0.45 eV (62%)"}, "desorption_barrier_of_the_by_product_eV": {"r²SCAN+rVV10": 0.41, "rev-vdW-DF2": 0.29, "optB88-vdW": 0.34, "HSE06-D3(BJ)": 0.27, "ωB97M-V": 0.27, "spread": "0.14 eV (34%)"}, "vibrations": "calculated", "log10_prefactor_per_second_at_250_C": 13.7, "notes_on_the_results": {"doubts": ["A path with a saddle 0.24 eV lower was passed over, for its poorer product or its other stages."]}}, "log10_rate_of_the_fastest_reaction_per_site_per_second": {"r²SCAN+rVV10": [-12.1, -9.8, -8.1], "rev-vdW-DF2": [-14.9, -12.0, -10.0], "optB88-vdW": [-11.0, -8.9, -7.4], "HSE06-D3(BJ)": [-11.4, -9.2, -7.6], "ωB97M-V": [-9.6, -7.7, -6.4], "spread": [5.3, 4.3, 3.6]}, "other_reactions": [{"equation": "N–H* + Ru(tmm)(CO)₃ → N–Ru(CO)₃(tmm·H)*", "doubts": ["Some of these results are doubtful; see the notes after them."], "r²SCAN+rVV10": {"reaction_energy_eV": -0.22}, "notes_on_the_results": {"doubts": ["At 250 °C its product mostly falls back.", "Its reaction energy is that of a lower form of the product, to which no way was calculated."]}}, {"equation": "O–H* + Ru(tmm)(CO)₃ → O–Ru(CO)₃(tmm·H)*", "doubts": ["Some of these results are doubtful; see the notes after them."], "r²SCAN+rVV10": {"reaction_energy_eV": -0.63}, "notes_on_the_results": {"doubts": ["Another proposed path, which might be lower, came to nothing in DFT.", "On its path the molecule comes near its periodic image, so the values include that contact.", "A path with a saddle 0.23 eV lower was passed over, for its poorer product or its other stages."]}}], "notes_on_the_results": {"doubts": ["The search for poses also met a reacted state (Ru(tmm)(CO)₃ → RuC₇H₆O₃(NH₂)*, with what it took from the face in brackets) at about -0.9 eV in r²SCAN+rVV10, below the bound molecule and every product on the surface that is given. No path to it is given, so the molecule may be held more firmly than these values and rates suggest."]}}}, "co_reactant_on_the_clean_surface": {"Ru(0001)": {"cell": "1.01 nm², 64 atoms before the gas, 3×3 k-points and 510 eV", "doubts": ["Some of these results are doubtful; see the notes after them."], "whole_molecule": {"held_by": "2 bonds between its H and the face's Ru", "shortest_distances_Å": {"its H to the face's Ru": 1.7}, "its_most_stretched_bond": "H–H, by 28%", "bader_charge_of_the_bound_molecule_e": -0.07, "binding_energy_eV": {"r²SCAN+rVV10": -0.68, "rev-vdW-DF2": -0.51, "optB88-vdW": -0.43, "spread": "0.25 eV (37%)"}, "vibrations": "calculated", "desorption": {"log10_prefactor_per_second_at_250_C": 14.7, "log10_rate_constant_per_second": {"r²SCAN+rVV10": [7.1, 8.5, 9.5], "rev-vdW-DF2": [9.1, 10.2, 10.9], "optB88-vdW": [10.1, 11.0, 11.6], "spread": [3.0, 2.5, 2.1]}}}, "fastest_reaction_by_r²SCAN+rVV10_at_250_C": {"equation": "H₂ → H* + H*", "doubts": ["Some of these results are doubtful; see the notes after them."], "sort": "scission of its H–H bond", "lengths_at_its_top_Å": {"H–H, parting": 1.17}, "bader_charge_of_the_gas's_atoms_at_its_end_e": -0.56, "barrier_eV": {"r²SCAN+rVV10": 0.02, "rev-vdW-DF2": 0.03, "optB88-vdW": 0.04, "spread": "0.02 eV"}, "top_eV": {"r²SCAN+rVV10": -0.66, "rev-vdW-DF2": -0.48, "optB88-vdW": -0.38, "spread": "0.28 eV (42%)"}, "reaction_energy_eV": {"r²SCAN+rVV10": -1.38, "rev-vdW-DF2": -1.17, "optB88-vdW": -1.04, "spread": "0.34 eV (25%)"}, "vibrations": "calculated", "notes_on_the_results": {"doubts": ["By r²SCAN+rVV10 at 250 °C its H could return within a second, so its rate holds only if that H is carried off."]}}, "log10_rate_of_the_fastest_reaction_per_site_per_second": {"r²SCAN+rVV10": [6.3, 6.2, 6.2], "rev-vdW-DF2": [6.3, 6.2, 6.2], "optB88-vdW": [6.3, 6.2, 6.2], "spread": [0.0, 0.0, 0.0]}, "notes_on_the_results": {"doubts": ["The bound molecule has a bond far longer than in the gas (H–H, by 28%), so it's only loosely called whole."]}}}, "comparison": {"about": "These are calculated steps on ideal slabs, and no forecast of whether or where a film grows, even where the methods agree. A rule that we built on such steps called 22 of 50 published cases of selective deposition rightly (44%), where always saying “no selectivity” gets 25. What follows comes from the same states as the rates above. The precursor's uptake is how often an empty site gains it for at least a second. Where the bound molecule stays that long, every collision is assumed to count, less any that a calculated saddle before that state turns back. Otherwise it's the collisions times the chance of its likeliest reaction that leaves its central atom there. It has a range where a product can fall back or carry that atom off, or where the whole molecule, if it ignored its neighbours, would fill most sites but leaves within a second, as the further step that uses that state up takes a second or no time. Where r²SCAN+rVV10 has a by-product leave within that second, its calculated exit is the further step, and gives no range.", "log10_of_the_precursor's_uptake_on_Ru(0001)_over_that_on_nitrided HfO₂": {"r²SCAN+rVV10": ["14.9 to 16.3", "12.8 to 13.9", 12.3], "rev-vdW-DF2": ["17.4 to 19.1", "14.8 to 16.2", "13.0 to 14.1"], "optB88-vdW": [15.2, 13.1, 11.5], "spread": [3.9, 3.1, 2.6]}, "at_250_C": "By r²SCAN+rVV10, on Ru(0001) the precursor binds by 4.2 eV and stays, and is assumed to be taken up at every collision, which is an upper limit, as any barrier on its way in is left out. On Ru(0001) its bound state already has a bond far longer than in the gas, and so is partly reacted. On nitrided HfO₂ the precursor is taken up by reacting (Ru(tmm)(CO)₃ → Ru(tmm)(CO)₂* + CO), at about 10^-10 s⁻¹, or at about 10^-9 s⁻¹ if the product of another path (N–H* + Ru(tmm)(CO)₃ → N–Ru(CO)₃(tmm·H)*), which can fall back, is used up at once. On nitrided HfO₂ that reaction may have an easier way than the one that is given, so the rate may be too low. On nitrided HfO₂ a reaction whose path wasn't found could be faster. Its calculated uptake is at least tenfold faster on Ru(0001) by all 3 methods."}}